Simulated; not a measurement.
{"formula": "IrPtP", "space_group": "P2_1/c", "property": "relaxed structure and formation energy", "method": {"name": "r²SCAN", "program": "our DFT code", "known_error": "On compounds other than oxides and halides in our tests, it missed measured formation enthalpies by 0.06 eV per atom and volumes by 1.6% on average. Its competing phases and elements may have used any of our builds. Put on one zero, their energies agreed within 0.13 meV per atom in nine of ten, but about one magnetic run in fifty ended in another state."}, "notes": ["A learned potential took the relaxation's first steps, and DFT finished it. No distortion of lower symmetry was looked for, except any that an order of spins or orbitals brings, so the crystal may be unstable against one.", "The values with spin–orbit coupling rest on a further run, with no atom moved. All the others leave it out. In our tests on six compounds, our DFT code and VASP differed by 0.01 eV per atom on average in the coupling's effect on the formation energy.", "The hull is built from a list of measured and predicted phases of these elements, in the same method. Most of those were relaxed by a learned potential and then loosely by DFT, which in a few left the potential's cell as it was.", "In our tests the cohesive energies of 22 transition metals missed by 0.4 eV per atom on average, and a compound carries its elements' errors in proportion.", "The states at the Fermi level are averaged over about 0.1 eV.", "The formation energy is relative to fcc Ir, fcc Pt and black P (measured enthalpies usually start from red P or else from white P, which lies higher).", "Our list of phases has no other structure of this formula, so none was compared."], "values": {"formation_energy_eV_per_atom": -0.429, "energy_above_hull_meV_per_atom": 55, "cohesive_energy_eV_per_atom": 5.83, "band_gap_eV": 0.0, "states_at_fermi_level_per_eV_per_atom": 0.27, "unenhanced_sommerfeld_coefficient_mJ_per_K2_per_mol_of_atoms": 0.63, "density_g_per_cm3": 15.11, "volume_Å3_per_atom": 15.33, "magnetic_order": "none", "formation_energy_with_spin_orbit_eV_per_atom": -0.402, "band_gap_with_spin_orbit_eV": 0.0, "states_at_fermi_level_with_spin_orbit_per_eV_per_atom": 0.29, "dimensions_of_bonding": 3, "is_polar": false, "nearest_neighbours_Å": {"Ir–P": 2.29, "Pt–P": 2.32}, "neighbours": {"Ir": "3 P (2 at 2.29 and 1 at 2.36 Å), 4 Pt at 2.73 to 2.95 Å and 2 Ir at 2.91 Å", "Pt": "2 P at 2.32 and 2.34 Å (104° apart), 3 Pt (1 at 2.73 and 2 at 2.79 Å) and 4 Ir at 2.73 to 2.95 Å", "P": "3 Ir (2 at 2.29 and 1 at 2.36 Å), 2 Pt at 2.32 and 2.34 Å and 1 P at 2.74 Å"}, "lowest_mixture_of_other_formulas": [{"formula": "Ir2P", "space_group": "Fm-3m", "share_of_atoms": 0.467, "formation_energy_eV_per_atom": -0.475, "structure_is_from": "the Materials Project"}, {"formula": "Pt5P2", "space_group": "C2/c", "share_of_atoms": 0.467, "formation_energy_eV_per_atom": -0.445, "structure_is_from": "the Materials Project"}, {"formula": "IrP2", "space_group": "P2_1/c", "share_of_atoms": 0.067, "formation_energy_eV_per_atom": -0.829, "structure_is_from": "the Materials Project"}], "energy_above_that_mixture_meV_per_atom": 55}, "structure": {"cell": {"a": 5.989, "b": 5.684, "c": 5.419, "beta": 94.38}, "sites": [["Ir", "4e", 0.2249, 0.1564, 0.1979], ["Pt", "4e", 0.3656, 0.6912, 0.0223], ["P", "4e", 0.1392, 0.5305, 0.3138]], "relaxed_in": "r²SCAN", "before_relaxation": {"source": "a calculated one from the Alexandria database", "space_group": "P2_1/c", "cell": {"a": 6.049, "b": 5.707, "c": 5.444, "beta": 94.14}, "sites": [["Ir", "4e", 0.226, 0.1569, 0.1973], ["Pt", "4e", 0.3678, 0.6938, 0.0221], ["P", "4e", 0.1376, 0.5318, 0.3117]]}}, "notes_on_the_results": {"notes": ["Through its 3 P, Ir shares an edge with 1 Ir, and corners with 4 Ir (Ir–P–Ir 78 to 121°). That count leaves out Pt.", "No lower state came from starting with parallel spins.", "It has no gap, as the valence and conduction bands overlap, by at least 0.63 eV.", "With spin–orbit coupling it has no gap, as the valence and conduction bands overlap by at least 0.49 eV. Without it there is none, as they overlap by at least 0.63 eV. The two overlaps come from different k-points, so a change in them needn't all be the coupling's."]}, "run_times": {"relaxation_and_ground_state": ["The learned potential PET-MAD, first guess at the structure, which DFT may not use (12 atoms): 12 s on 4 vCPUs (AMD EPYC).", "Our DFT code, r²SCAN single point, 2 runs (12 atoms): 15 s (54 k-points, spin-polarised) and 15 s (168 k-points, light settings) on 4 vCPUs.", "Our DFT code, r²SCAN single point, 3 runs (12 atoms): from 9 s (168 k-points, spin-polarised, light settings) to 13 s (490 k-points) on 16 vCPUs (AMD EPYC), summing to 33 s.", "Our DFT code, r²SCAN relaxation (12 atoms, 210 k-points, 8 steps): 17 s on 16 vCPUs (AMD EPYC).", "Our DFT code, r²SCAN single point with band energies, 4 runs (12 atoms, 250 k-points): from 12 s (bands at 79 k-points) to 36 s (bands at 1,133 k-points) on 16 vCPUs (AMD EPYC), summing to 80 s.", "Our DFT code, r²SCAN single point with density of states (12 atoms, 108 k-points, 864-point k-mesh for the density of states): 12 s on 16 vCPUs (AMD EPYC).", "Our DFT code, r²SCAN+SOC single point with density of states (12 atoms, 108 k-points, 864-point k-mesh for the density of states): 45 s on 16 vCPUs (AMD EPYC).", "Our DFT code, r²SCAN+SOC single point with band energies (12 atoms, 108 k-points, bands at 16 k-points): 20 s on 16 vCPUs (AMD EPYC).", "Together these used 58 vCPU-minutes."]}}